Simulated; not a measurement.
{"material": "amorphous SiO₂/largely crystalline HfO₂ with an oxide layer of 75% Ag and 25% B", "family": "dipole layers between amorphous silica and largely crystalline hafnia", "design": {"dopant": "B", "codopant": "Ag", "share": 75}, "added_cations_1e14_per_cm2": {"Ag": 5.44, "B": 1.81}, "method": "Learned potentials made this structure. NEP89 quenched the two films, and PET-MAD relaxed them, and then, with every mass set to 25 u, melted the middle of the stack at 5000 K, held it at 3200 K for 4.5 ps, cooled it to 1400 K in 9 ps and then to 100 K, and relaxed it. r²SCAN at 500 eV (PAW, Γ point, dipole correction) then relaxed it for up to 12 steps, towards 0.12 eV/Å. Atoms tagged 0 stayed where the potentials put them, and those tagged 2 moved as one body. The undoped stacks' and crystalline oxides' values were calculated beforehand in the DFT code, with the same PAW files. A threshold shift is the vacuum step of a blank, which is the same stack with a layer of HfO₂, less this stack's.", "check_against_measurements": "This method missed its check: for six elements, differences between mean shifts were 0.32 V off, where 0.25 was allowed and predicting no change gives 0.44. That supports a large change's direction, and not its size. The other quantities are unchecked. No measured shift was compared for Ag. No measured shift was compared for B.", "limits": "There is no silicon channel, gate metal or fixed charge, and the layer was put at the interface by hand. The potentials have no explicit long-range electrostatics. PET-MAD's energies favour large dipoles more than r²SCAN's do, so it probably exaggerates differences between layers. The slab's free faces can set its gap. The melt's height is fixed by an assumed volume for each oxide, which the added thickness mostly repeats.", "note": "This is one small glass. Its step scatters from glass to glass by 0.6 to 1.2 V, depending on the layer, so only the mean of many is a prediction. A state's shares are as the DFT code divides it among the atoms, and another division would give other shares.", "zero_of_the_shifts": "The blank only adds HfO₂ to HfO₂, which should shift nothing, yet its vacuum step lies 0.26 ± 0.05 V from that of the stack with no layer, for an unknown cause. So the zero of these shifts is unsure by about that much, and those from the blank were mostly more negative than the measured ones.", "threshold_shift_of_all_cells_V": {"mean": -0.777, "standard_error": 0.094, "cells": 124, "mean_from_the_stack_with_no_layer": -0.51}, "r2SCAN": {"vacuum_step_hafnia_less_silica_eV": -0.466, "slab_gap_eV": 2.239, "highest_filled_state_shares": {"O": 0.41, "Si": 0.0, "Hf": 0.02, "Ag": 0.56, "B": 0.01}, "lowest_empty_state_shares": {"O": 0.46, "Si": 0.07, "Hf": 0.01, "Ag": 0.45, "B": 0.01}, "threshold_shift_V": -0.705, "largest_force_left_eV_per_angstrom": 0.599, "dopants": {"Ag": {"effective_coordination_number": 3.37, "oxygen_bond_angstrom": 2.367, "share_of_its_oxygens_on_Si": 0.53, "share_of_its_oxygens_on_Hf": 0.35}, "B": {"effective_coordination_number": 2.9, "oxygen_bond_angstrom": 1.38, "share_of_its_oxygens_on_Si": 0.33, "share_of_its_oxygens_on_Hf": 0.33}}, "Si_O_Si_bridges": 46, "oxygens_on_one_Si": 5, "O_O_bonds": 0}, "structure_from_the_learned_potentials": {"cell_angstrom": [10.5, 10.5, 28.0], "elements": "O O O O O Si Si O O O O O O O Si O O Si O O O Si Si Si Si O O Si O O O Si O Si O O O O O O O Si O O O Si O Si O O Si Si O O Si O Si O O Si Si O O O Si O Si O O Si O Si Hf Hf Hf Hf Hf O O O O Hf O O Hf O Hf Hf Hf O O O O Hf O Hf O O O O O O O O O O O O O O O Hf Hf O Hf O Hf O O O Hf O Hf O O O O Hf O Hf O Hf Hf Hf O O O O O O O O O Hf Ag Ag Ag Ag O B O O Ag O O O Ag B", "tags": "11101111001111100001111010001011000001101101100001000001001011000110000121212121212221212211122211122221221121121221221211112211111121221221221111111111111111", "positions_angstrom": [[3.517, 9.58, 13.091], [2.784, 8.39, 10.546], [1.882, 4.619, 9.905], [6.349, 4.383, 5.534], [6.954, 8.745, 9.345], [3.926, 8.586, 11.778], [1.026, 4.932, 11.292], [5.455, 7.913, 11.45], [3.03, 7.819, 5.887], [0.044, 4.913, 8.265], [10.148, 0.086, 9.943], [8.171, 3.045, 12.082], [9.59, 8.822, 11.924], [6.605, 4.757, 11.105], [2.382, 0.234, 13.034], [4.617, 9.996, 6.055], [5.6, 1.878, 5.541], [1.66, 4.864, 8.321], [2.139, 3.711, 7.289], [3.507, 7.19, 12.635], [7.98, 7.036, 11.173], [7.583, 3.587, 10.649], [2.521, 9.224, 9.172], [7.954, 4.515, 5.799], [6.593, 7.458, 10.444], [3.749, 8.804, 8.236], [10.024, 2.492, 7.22], [2.183, 3.877, 5.668], [6.691, 2.522, 9.743], [4.959, 3.397, 7.614], [1.26, 10.048, 12.077], [9.65, 2.645, 12.618], [3.728, 3.622, 5.238], [8.817, 10.15, 5.935], [9.662, 0.844, 5.203], [1.021, 2.878, 5.073], [1.15, 9.013, 8.234], [4.599, 10.202, 10.946], [6.296, 6.509, 9.131], [2.187, 6.271, 7.726], [0.243, 3.623, 11.872], [3.572, 0.923, 10.637], [5.723, 0.973, 8.013], [9.698, 8.124, 9.448], [2.498, 0.312, 9.562], [6.803, 7.678, 8.086], [1.872, 5.429, 5.26], [10.202, 9.527, 8.717], [5.679, 7.827, 6.917], [2.944, 1.459, 12.056], [5.149, 3.364, 5.986], [10.038, 2.383, 5.593], [9.385, 9.998, 7.436], [8.171, 4.303, 7.414], [5.798, 0.552, 6.431], [4.183, 2.231, 9.874], [9.48, 3.697, 8.162], [8.848, 3.365, 5.053], [9.656, 1.039, 12.267], [4.233, 8.568, 6.722], [9.51, 7.504, 10.925], [8.948, 3.546, 9.697], [7.244, 10.468, 6.052], [8.555, 5.945, 5.282], [9.135, 7.288, 6.002], [8.907, 5.082, 17.597], [5.375, 2.356, 8.793], [8.223, 7.359, 7.36], [0.26, 7.228, 6.179], [1.817, 6.752, 6.215], [8.934, 8.699, 5.2], [10.289, 10.263, 11.546], [0.985, 1.402, 22.511], [5.138, 4.973, 18.866], [3.58, 3.152, 21.426], [7.852, 3.213, 17.671], [8.828, 6.652, 21.403], [2.314, 5.206, 12.24], [2.463, 4.9, 21.131], [6.422, 6.535, 18.643], [7.708, 4.903, 21.118], [5.373, 1.33, 18.824], [4.95, 3.156, 22.9], [7.393, 10.146, 22.936], [6.245, 1.4, 22.522], [1.184, 8.948, 17.062], [3.581, 6.654, 21.424], [2.634, 3.077, 17.675], [8.826, 10.152, 21.402], [2.137, 3.149, 22.947], [9.135, 10.28, 19.022], [7.73, 6.578, 14.978], [3.854, 8.648, 17.279], [6.245, 4.902, 22.52], [10.195, 3.151, 22.878], [0.989, 4.899, 22.513], [6.364, 3.221, 19.034], [9.101, 3.104, 19.305], [4.223, 4.405, 17.048], [4.99, 1.408, 20.941], [4.99, 8.402, 20.939], [7.394, 6.652, 22.934], [2.136, 6.652, 22.94], [3.903, 10.165, 19.333], [7.709, 8.401, 21.115], [10.237, 1.405, 20.921], [6.924, 1.381, 17.329], [3.83, 3.229, 19.312], [10.238, 8.406, 20.923], [5.096, 4.085, 14.814], [3.943, 1.388, 17.383], [6.246, 8.399, 22.518], [7.798, 9.952, 17.423], [7.393, 3.153, 22.936], [0.989, 8.403, 22.511], [3.949, 6.599, 19.3], [3.578, 10.155, 21.423], [4.949, 10.155, 22.895], [9.07, 10.34, 15.694], [2.134, 10.152, 22.944], [2.652, 10.211, 17.703], [0.48, 6.669, 19.03], [7.658, 6.653, 16.905], [6.529, 8.458, 16.974], [10.196, 6.653, 22.877], [4.949, 6.653, 22.899], [1.681, 0.752, 14.382], [5.175, 8.308, 18.702], [8.95, 8.092, 17.617], [0.108, 8.565, 18.664], [1.398, 4.532, 17.144], [0.126, 4.799, 18.653], [8.826, 3.153, 21.403], [0.011, 1.457, 18.836], [2.462, 1.404, 21.128], [10.237, 4.9, 20.925], [1.221, 3.036, 19.172], [2.464, 8.406, 21.13], [4.988, 4.906, 20.94], [1.39, 1.397, 17.064], [10.193, 10.158, 22.877], [7.709, 1.401, 21.125], [6.382, 10.032, 18.971], [10.462, 1.219, 15.478], [2.801, 7.337, 15.962], [2.862, 3.856, 14.526], [4.447, 4.817, 11.398], [8.636, 8.481, 14.58], [9.864, 2.652, 14.212], [2.672, 6.278, 13.158], [0.032, 6.25, 11.209], [9.508, 2.096, 17.078], [6.831, 0.23, 10.483], [2.24, 6.089, 14.396], [6.511, 4.629, 16.73], [1.23, 10.316, 19.189], [6.807, 5.314, 13.409], [5.27, 4.349, 16.085]]}, "structure_after_r2SCAN": {"cell_angstrom": [10.5, 10.5, 28.0], "elements": "O O O O O Si Si O O O O O O O Si O O Si O O O Si Si Si Si O O Si O O O Si O Si O O O O O O O Si O O O Si O Si O O Si Si O O Si O Si O O Si Si O O O Si O Si O O Si O Si Hf Hf Hf Hf Hf O O O O Hf O O Hf O Hf Hf Hf O O O O Hf O Hf O O O O O O O O O O O O O O O Hf Hf O Hf O Hf O O O Hf O Hf O O O O Hf O Hf O Hf Hf Hf O O O O O O O O O Hf Ag Ag Ag Ag O B O O Ag O O O Ag B", "tags": "11101111001111100001111010001011000001101101100001000001001011000110000121212121212221212211122211122221221121121221221211112211111121221221221111111111111111", "positions_angstrom": [[3.619, 9.542, 13.036], [2.746, 8.44, 10.513], [1.922, 4.687, 9.913], [6.349, 4.383, 5.534], [6.952, 8.771, 9.313], [3.97, 8.617, 11.667], [1.011, 4.938, 11.274], [5.499, 7.966, 11.424], [3.03, 7.819, 5.887], [0.044, 4.913, 8.265], [10.21, 0.087, 9.936], [8.207, 3.017, 12.075], [9.725, 8.808, 11.888], [6.724, 4.813, 11.082], [2.519, 0.241, 13.003], [4.617, 9.996, 6.055], [5.6, 1.878, 5.541], [1.66, 4.864, 8.321], [2.139, 3.711, 7.289], [3.522, 7.134, 12.405], [7.988, 7.131, 11.188], [7.618, 3.586, 10.653], [2.512, 9.26, 9.137], [7.954, 4.515, 5.799], [6.621, 7.489, 10.423], [3.749, 8.804, 8.236], [10.024, 2.492, 7.22], [2.183, 3.877, 5.668], [6.696, 2.531, 9.757], [4.959, 3.397, 7.614], [1.323, 10.108, 12.112], [9.713, 2.637, 12.541], [3.728, 3.622, 5.238], [8.817, 10.15, 5.935], [9.662, 0.844, 5.203], [1.021, 2.878, 5.073], [1.15, 9.013, 8.234], [4.594, 10.184, 10.841], [6.309, 6.52, 9.133], [2.187, 6.271, 7.726], [0.275, 3.553, 11.7], [3.589, 0.937, 10.566], [5.723, 0.973, 8.013], [9.671, 8.135, 9.414], [2.5, 0.353, 9.495], [6.803, 7.678, 8.086], [1.872, 5.429, 5.26], [10.202, 9.527, 8.717], [5.679, 7.827, 6.917], [3.041, 1.445, 12.01], [5.149, 3.364, 5.986], [10.038, 2.383, 5.593], [9.385, 9.998, 7.436], [8.171, 4.303, 7.414], [5.798, 0.552, 6.431], [4.191, 2.245, 9.837], [9.48, 3.697, 8.162], [8.848, 3.365, 5.053], [9.673, 1.021, 12.242], [4.233, 8.568, 6.722], [9.53, 7.511, 10.891], [8.961, 3.496, 9.677], [7.244, 10.468, 6.052], [8.555, 5.945, 5.282], [9.135, 7.288, 6.002], [9.285, 5.416, 17.435], [5.397, 2.368, 8.792], [8.223, 7.359, 7.36], [0.26, 7.228, 6.179], [1.817, 6.752, 6.215], [8.934, 8.699, 5.2], [10.364, 10.273, 11.537], [1.399, 1.756, 22.327], [5.533, 5.317, 18.708], [3.993, 3.506, 21.242], [8.231, 3.544, 17.48], [9.241, 7.006, 21.219], [2.05, 5.346, 12.431], [2.877, 5.255, 20.946], [6.784, 6.848, 18.409], [8.122, 5.257, 20.934], [5.764, 1.67, 18.638], [5.364, 3.51, 22.715], [7.806, 10.501, 22.752], [6.658, 1.755, 22.338], [1.432, 9.442, 16.846], [3.994, 7.008, 21.239], [3.023, 3.396, 17.524], [9.239, 10.506, 21.218], [2.55, 3.504, 22.763], [9.533, 10.627, 18.879], [8.304, 6.867, 14.827], [4.178, 8.995, 17.031], [6.658, 5.256, 22.335], [10.608, 3.506, 22.694], [1.403, 5.254, 22.329], [6.768, 3.582, 18.846], [9.502, 3.46, 19.118], [4.623, 4.74, 16.914], [5.403, 1.762, 20.757], [5.404, 8.756, 20.755], [7.807, 7.006, 22.75], [2.549, 7.007, 22.756], [4.291, 10.498, 19.122], [8.123, 8.756, 20.931], [10.65, 1.76, 20.737], [7.291, 1.704, 17.176], [4.232, 3.547, 19.138], [10.651, 8.76, 20.739], [5.222, 4.913, 14.612], [4.328, 1.742, 17.195], [6.66, 8.754, 22.334], [8.16, 10.258, 17.286], [7.806, 3.507, 22.752], [1.402, 8.757, 22.326], [4.34, 6.955, 19.115], [3.992, 10.509, 21.238], [5.362, 10.509, 22.71], [9.414, 10.534, 15.61], [2.548, 10.507, 22.759], [3.023, 10.58, 17.509], [0.899, 7.022, 18.814], [8.068, 6.988, 16.715], [6.898, 8.786, 16.77], [10.609, 7.007, 22.693], [5.363, 7.008, 22.715], [1.969, 0.752, 14.402], [5.521, 8.646, 18.463], [9.291, 8.41, 17.554], [0.486, 8.928, 18.511], [1.776, 4.868, 16.938], [0.504, 5.156, 18.479], [9.24, 3.507, 21.219], [0.406, 1.803, 18.678], [2.875, 1.759, 20.944], [10.651, 5.255, 20.741], [1.617, 3.413, 18.995], [2.878, 8.76, 20.946], [5.401, 5.261, 20.756], [1.771, 1.772, 16.924], [10.607, 10.512, 22.692], [8.122, 1.756, 20.94], [6.745, 10.349, 18.806], [10.786, 1.389, 15.395], [2.941, 8.18, 15.392], [2.947, 5.483, 15.082], [4.713, 5.171, 11.986], [9.809, 8.501, 14.5], [10.067, 2.722, 14.104], [2.358, 6.648, 12.95], [-0.035, 6.206, 11.102], [9.86, 2.365, 16.937], [6.843, 0.243, 10.513], [1.626, 7.172, 13.954], [6.903, 4.906, 16.429], [1.641, 10.662, 19.034], [7.227, 5.64, 13.346], [5.602, 4.826, 15.875]]}, "run_times": ["melt and quench of 2 cells with the learned potential PET-MAD, 64 runs (158 atoms): 3,214 to 6,331 s each on 4 vCPUs (AMD EPYC, Intel Xeon).", "r²SCAN relaxation, 126 runs (158 atoms): 135 to 856 s each on 16 vCPUs (AMD EPYC, Intel Xeon).", "HSE06 single point, 4 runs (158 atoms): 378 to 540 s each on 16 vCPUs (AMD EPYC)."]}